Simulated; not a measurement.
{"formula": "La3CoAl2O9", "space_group": "P-3m1", "property": "orbital make-up of the electronic states", "method": {"name": "r²SCAN+U (U = 2.3 eV on Co), with Löwdin's projections of the states", "program": "our DFT code", "known_error": "In our tests on eleven compounds of Cr to Ni, VASP's U, which acts on other orbitals than our DFT code's, gave the d states 1 to 9 points more of the valence edge, in one made the lowest empty state another band's, and moved the d states' centre up by up to 0.4 eV and the anion's p down by up to 0.6 in the five where those were compared, while another choice of orbitals often changes a share by 10 to 60% of itself."}, "notes": ["Our DFT code projects the states on free atoms' orbitals, made orthogonal by Löwdin's method, and our own script averages over energy, so counts and shares are approximate.", "A shell's centre is the mean energy of the middle 80% of its filled states, over all its element's atoms, and its marks are the means around their 10% and 90% points. Its count includes its share of the bonds, so a formally empty shell has one too.", "What a shell has below the lowest energy that is counted, as in the 2s bands of N, O and F, is left out, so its count can be short.", "Energies are from the valence-band top, and states are counted down to −12 eV. A shell may have gaps between its marks, so its centre is a mean and needn't be a level. Weight in a distant band can pull a mark far out, and the centre too.", "The U lowers the filled states of the shell that it acts on and raises the empty ones, so these figures depend on its size.", "The shares of the highest filled and the lowest empty state are means over any states that are degenerate with them. Those within 0.3 eV can differ, since a flatter band nearby can outweigh that state.", "The rest of the states lies in shells that aren't named, such as most elements' outer s, or in no orbital, as between the atoms. Most metals' empty p shells aren't projected on, so their neighbours' counts and shares take in part of that weight.", "The d shell of La is wide enough to take in part of the neighbours' states, so its weight in the filled states can be too high.", "The f shell of La is empty in the free atom, so its count is mixed in from other states, and its weight in the filled states depends much on the projection.", "The remaining notes are on the crystal's structure and ground state.", "In a compound of low-spin Fe, Co or Ni without moments, the gap in r²SCAN+U can be too wide as well as too narrow."], "values": {"filled_shells": {"La 5d": {"electrons_per_atom": 1.1, "centre_eV": -2.75, "lower_mark_eV": -4.8, "upper_mark_eV": -0.7}, "La 4f": {"electrons_per_atom": 0.2, "centre_eV": -1.7, "lower_mark_eV": -4.3, "upper_mark_eV": -0.3}, "Co 3d": {"electrons_per_atom": 7.1, "centre_eV": -2.08, "lower_mark_eV": -4.3, "upper_mark_eV": -0.1}, "Al 3p": {"electrons_per_atom": 0.6, "centre_eV": -4.19, "lower_mark_eV": -5.6, "upper_mark_eV": -1.9}, "O 2p": {"electrons_per_atom": 5.0, "centre_eV": -2.38, "lower_mark_eV": -4.9, "upper_mark_eV": -0.5}}, "shares_within_0.3_eV_of_the_valence_band_top_percent": {"O 2p": 59, "Co 3d": 35, "La 5d": 3, "La 4f": 1, "the rest": 2}, "shares_within_0.3_eV_of_the_conduction_band_bottom_percent": {"Co 3d": 68, "O 2p": 20, "Al 3p": 1, "La 4f": 1, "La 5d": 1, "the rest": 8}, "shares_of_the_highest_filled_state_percent": {"O 2p": 50, "Co 3d": 44, "La 5d": 3, "La 4f": 1, "the rest": 1}, "shares_of_the_lowest_empty_state_percent": {"Co 3d": 71, "O 2p": 16, "Al 3p": 2, "La 4f": 1, "the rest": 11}}, "structure": {"cell": {"a": 5.355, "c": 6.561}, "sites": [["La", "1a", 0, 0, 0], ["La", "2d", "1/3", "2/3", 0.3386], ["Co", "1b", 0, 0, 0.5], ["Al", "2d", "1/3", "2/3", 0.8378], ["O", "3e", 0.5, 0, 0], ["O", "6i", 0.1676, 0.8324, 0.6678]], "relaxed_in": "r²SCAN+U (U = 2.3 eV on Co)", "starting_structure": "a calculated one from the Alexandria database"}, "ground_state": {"method": "r²SCAN+U", "program": "our DFT code", "energy_above_hull_meV_per_atom": 3, "magnetic_order": "none"}, "run_times": {"this_property": ["Our DFT code, r²SCAN+U single point with density of states (15 atoms, 144 k-points, 1,296-point k-mesh for the density of states): 19 s on 16 vCPUs (AMD EPYC)."]}}